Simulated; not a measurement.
{"material": "amorphous SiO₂/largely crystalline HfO₂ with an oxide layer of 50% Ge and 50% Tl", "family": "dipole layers between amorphous silica and largely crystalline hafnia", "design": {"dopant": "Tl", "codopant": "Ge", "share": 50}, "added_cations_1e14_per_cm2": {"Ge": 3.63, "Tl": 3.63}, "method": "Learned potentials made this structure. NEP89 quenched the two films, and PET-MAD relaxed them, and then, with every mass set to 25 u, melted the middle of the stack at 5000 K, held it at 3200 K for 4.5 ps, cooled it to 1400 K in 9 ps and then to 100 K, and relaxed it. r²SCAN at 500 eV (PAW, Γ point, dipole correction) then relaxed it for up to 12 steps, towards 0.12 eV/Å. Atoms tagged 0 stayed where the potentials put them, and those tagged 2 moved as one body. The undoped stacks' and crystalline oxides' values were calculated beforehand in the DFT code, with the same PAW files. A threshold shift is the vacuum step of a blank, which is the same stack with a layer of HfO₂, less this stack's.", "check_against_measurements": "This method missed its check: for six elements, differences between mean shifts were 0.32 V off, where 0.25 was allowed and predicting no change gives 0.44. That supports a large change's direction, and not its size. The other quantities are unchecked. No measured shift was compared for Ge. No measured shift was compared for Tl.", "limits": "There is no silicon channel, gate metal or fixed charge, and the layer was put at the interface by hand. The potentials have no explicit long-range electrostatics. PET-MAD's energies favour large dipoles more than r²SCAN's do, so it probably exaggerates differences between layers. The slab's free faces can set its gap. The melt's height is fixed by an assumed volume for each oxide, which the added thickness mostly repeats.", "note": "This is one small glass. Its step scatters from glass to glass by 0.6 to 1.2 V, depending on the layer, so only the mean of many is a prediction. A state's shares are as the DFT code divides it among the atoms, and another division would give other shares.", "zero_of_the_shifts": "The blank only adds HfO₂ to HfO₂, which should shift nothing, yet its vacuum step lies 0.26 ± 0.05 V from that of the stack with no layer, for an unknown cause. So the zero of these shifts is unsure by about that much, and those from the blank were mostly more negative than the measured ones.", "threshold_shift_of_all_cells_V": {"mean": -0.809, "standard_error": 0.084, "cells": 128, "mean_from_the_stack_with_no_layer": -0.544}, "r2SCAN": {"vacuum_step_hafnia_less_silica_eV": 0.612, "slab_gap_eV": 3.596, "highest_filled_state_shares": {"O": 0.96, "Si": 0.0, "Hf": 0.04, "Tl": 0.0, "Ge": 0.0}, "lowest_empty_state_shares": {"O": 0.67, "Si": 0.27, "Hf": 0.01, "Tl": 0.03, "Ge": 0.01}, "threshold_shift_V": -2.467, "largest_force_left_eV_per_angstrom": 0.607, "dopants": {"Ge": {"effective_coordination_number": 4.39, "oxygen_bond_angstrom": 1.788, "share_of_its_oxygens_on_Si": 0.31, "share_of_its_oxygens_on_Hf": 0.62}, "Tl": {"effective_coordination_number": 6.06, "oxygen_bond_angstrom": 2.824, "share_of_its_oxygens_on_Si": 0.43, "share_of_its_oxygens_on_Hf": 0.68}}, "Si_O_Si_bridges": 43, "oxygens_on_one_Si": 10, "O_O_bonds": 0}, "structure_from_the_learned_potentials": {"cell_angstrom": [10.5, 10.5, 29.0], "elements": "O O O O O O O O O O Si O O Si O Si O Si Si Si O O Si O Si Si O O O O O O O O O Si Si Si Si O O O O Si Si Si Si O O O O O O Si O Si Si Si O Si Si O O O Si O O O O O O O Hf O O Hf O O O Hf Hf O Hf O Hf Hf Hf Hf O Hf O O Hf O O O Hf Hf Hf O O O O O O O O O O O O Hf Hf O Hf Hf O O O Hf O O Hf O O O O O Hf O O O O O O Hf O O Hf O O O O Hf Tl O Ge O O O Ge O Ge Tl Tl Tl O O O Ge O O", "tags": "000000101001100110010111001110000001011111110011010100101011101010111111111211222211112211212122112222211112221211221211111121212122122122112222111111111111111111", "positions_angstrom": [[5.554, 1.892, 6.205], [6.562, 4.452, 5.697], [10.26, 9.547, 7.642], [0.335, 1.472, 8.761], [4.855, 10.169, 7.57], [3.696, 0.195, 5.229], [7.796, 4.915, 13.99], [0.95, 10.071, 5.316], [0.873, 8.305, 12.282], [6.982, 8.707, 7.67], [5.445, 3.518, 6.499], [1.474, 2.915, 15.246], [1.943, 0.225, 12.202], [2.313, 3.588, 6.133], [0.058, 5.784, 7.908], [3.603, 6.999, 9.604], [0.224, 3.825, 12.96], [0.138, 5.9, 6.294], [1.889, 1.726, 8.365], [5.85, 8.639, 13.378], [4.656, 7.613, 8.475], [2.507, 5.956, 8.981], [0.045, 3.297, 14.51], [7.909, 3.415, 9.352], [2.177, 0.62, 5.689], [10.296, 10.442, 8.971], [9.411, 6.99, 14.652], [9.579, 2.408, 11.062], [5.709, 4.631, 12.537], [8.821, 9.131, 5.612], [3.919, 3.954, 6.041], [5.776, 3.847, 8.089], [0.394, 7.495, 5.944], [2.238, 0.575, 7.297], [6.264, 9.827, 5.429], [5.747, 0.319, 11.07], [7.304, 8.705, 6.057], [2.716, 1.274, 11.229], [0.901, 5.716, 9.287], [4.978, 9.95, 19.411], [8.782, 0.505, 9.411], [6.655, 5.608, 10.234], [2.763, 8.242, 10.249], [0.393, 3.322, 11.421], [7.601, 5.665, 6.139], [6.919, 4.729, 8.893], [6.645, 3.823, 13.662], [6.215, 9.991, 12.412], [7.612, 5.646, 7.762], [4.3, 6.24, 10.863], [9.173, 5.46, 5.693], [7.284, 2.428, 13.124], [2.057, 3.175, 7.68], [10.387, 9.056, 6.1], [0.535, 9.638, 10.119], [5.102, 0.3, 6.085], [5.736, 5.943, 11.569], [5.566, 8.991, 8.435], [0.552, 4.462, 10.253], [1.216, 8.291, 10.716], [8.301, 1.98, 10.086], [7.103, 7.134, 5.602], [6.2, 7.294, 12.393], [1.957, 2.213, 5.267], [8.766, 5.593, 15.12], [1.336, 4.87, 5.783], [5.695, 9.626, 9.933], [10.37, 7.282, 17.685], [1.893, 2.653, 11.499], [0.416, 7.027, 10.114], [2.785, 1.267, 9.611], [4.33, 1.043, 11.49], [4.86, 6.051, 17.871], [0.945, 4.558, 19.491], [6.213, 7.964, 17.471], [1.324, 7.263, 22.239], [6.87, 8.986, 14.572], [8.546, 7.415, 20.065], [8.324, 5.897, 23.714], [10.074, 4.598, 23.343], [4.827, 2.014, 22.242], [4.827, 5.894, 23.711], [10.28, 6.339, 19.391], [6.664, 5.958, 18.865], [3.809, 0.513, 17.972], [6.92, 9.66, 16.61], [6.572, 9.846, 23.341], [6.577, 4.601, 23.342], [1.288, 2.166, 20.17], [6.44, 0.992, 19.626], [6.573, 8.374, 21.949], [2.324, 0.526, 16.445], [1.324, 2.012, 22.243], [2.901, 2.501, 17.892], [1.323, 8.703, 23.764], [8.322, 0.645, 23.718], [3.634, 8.105, 15.84], [10.073, 2.986, 19.42], [10.072, 9.848, 23.342], [3.075, 3.124, 21.957], [10.075, 3.124, 21.955], [8.321, 8.704, 23.761], [4.828, 3.454, 23.768], [4.628, 9.881, 16.46], [3.457, 7.681, 17.868], [4.883, 7.398, 20.097], [3.612, 5.058, 18.95], [4.821, 0.645, 23.714], [10.074, 8.374, 21.952], [3.074, 8.375, 21.952], [7.435, 9.933, 18.722], [8.324, 7.262, 22.236], [2.895, 3.468, 19.722], [9.366, 10.328, 12.622], [4.823, 7.262, 22.237], [3.076, 4.598, 23.344], [2.38, 10.085, 18.976], [1.325, 5.893, 23.712], [8.84, 9.485, 16.275], [6.716, 8.024, 19.404], [7.994, 3.123, 17.147], [5.812, 4.188, 17.408], [10.384, 8.206, 15.875], [1.383, 7.445, 20.118], [8.325, 3.455, 23.768], [8.275, 1.981, 20.042], [10.072, 5.845, 21.756], [1.812, 7.644, 15.509], [8.324, 2.011, 22.243], [4.679, 2.152, 20.074], [1.324, 3.452, 23.771], [3.067, 0.596, 21.757], [8.994, 4.713, 18.956], [3.074, 5.847, 21.757], [10.07, 0.596, 21.758], [3.123, 8.431, 19.663], [4.824, 8.702, 23.765], [6.572, 0.596, 21.757], [8.164, 0.873, 13.959], [5.741, 1.487, 17.717], [1.321, 0.644, 23.716], [6.576, 5.846, 21.754], [6.577, 3.125, 21.954], [3.073, 9.849, 23.342], [10.178, 9.947, 19.343], [6.964, 1.073, 15.584], [7.568, 4.768, 17.846], [9.985, 4.538, 15.35], [6.868, 1.428, 10.7], [4.442, 6.297, 15.886], [0.544, 9.895, 13.018], [0.055, 2.182, 17.674], [1.53, 2.019, 16.801], [3.85, 0.915, 14.425], [3.082, 5.117, 14.234], [8.45, 8.321, 11.171], [0.587, 9.821, 14.697], [5.736, 3.387, 14.948], [4.337, 8.533, 13.883], [6.42, 2.657, 16.502], [9.629, 1.976, 14.543], [7.971, 5.835, 16.491]]}, "structure_after_r2SCAN": {"cell_angstrom": [10.5, 10.5, 29.0], "elements": "O O O O O O O O O O Si O O Si O Si O Si Si Si O O Si O Si Si O O O O O O O O O Si Si Si Si O O O O Si Si Si Si O O O O O O Si O Si Si Si O Si Si O O O Si O O O O O O O Hf O O Hf O O O Hf Hf O Hf O Hf Hf Hf Hf O Hf O O Hf O O O Hf Hf Hf O O O O O O O O O O O O Hf Hf O Hf Hf O O O Hf O O Hf O O O O O Hf O O O O O O Hf O O Hf O O O O Hf Tl O Ge O O O Ge O Ge Tl Tl Tl O O O Ge O O", "tags": "000000101001100110010111001110000001011111110011010100101011101010111111111211222211112211212122112222211112221211221211111121212122122122112222111111111111111111", "positions_angstrom": [[5.554, 1.892, 6.205], [6.562, 4.452, 5.697], [10.26, 9.547, 7.642], [0.335, 1.472, 8.761], [4.855, 10.169, 7.57], [3.696, 0.195, 5.229], [7.913, 5.176, 13.874], [0.95, 10.071, 5.316], [0.966, 8.38, 12.289], [6.982, 8.707, 7.67], [5.445, 3.518, 6.499], [1.771, 3.371, 15.145], [2.119, 0.257, 12.123], [2.313, 3.588, 6.133], [0.058, 5.784, 7.908], [3.601, 6.993, 9.577], [0.325, 4.018, 12.856], [0.138, 5.9, 6.294], [1.889, 1.726, 8.365], [5.744, 8.682, 13.305], [4.656, 7.613, 8.475], [2.505, 5.997, 8.89], [0.297, 3.586, 14.442], [7.921, 3.438, 9.37], [2.177, 0.62, 5.689], [10.296, 10.442, 8.971], [9.523, 7.22, 14.483], [9.664, 2.455, 11.04], [5.861, 4.631, 12.424], [8.821, 9.131, 5.612], [3.919, 3.954, 6.041], [5.776, 3.847, 8.089], [0.394, 7.495, 5.944], [2.238, 0.575, 7.297], [6.264, 9.827, 5.429], [5.838, 0.33, 11.057], [7.304, 8.705, 6.057], [2.841, 1.349, 11.182], [0.925, 5.753, 9.265], [5.134, 10.267, 19.271], [8.801, 0.54, 9.406], [6.659, 5.681, 10.17], [2.799, 8.236, 10.254], [0.479, 3.37, 11.373], [7.601, 5.665, 6.139], [6.919, 4.729, 8.893], [6.856, 3.957, 13.569], [6.228, 9.993, 12.396], [7.612, 5.646, 7.762], [4.267, 6.142, 10.791], [9.173, 5.46, 5.693], [7.652, 2.605, 13.169], [2.057, 3.175, 7.68], [10.387, 9.056, 6.1], [0.589, 9.659, 10.096], [5.102, 0.3, 6.085], [5.723, 5.958, 11.499], [5.566, 8.991, 8.435], [0.622, 4.466, 10.179], [1.252, 8.323, 10.712], [8.36, 2.006, 10.105], [7.103, 7.134, 5.602], [6.035, 7.324, 12.337], [1.957, 2.213, 5.267], [8.894, 5.814, 15.009], [1.336, 4.87, 5.783], [5.724, 9.662, 9.906], [10.431, 7.676, 17.579], [1.973, 2.696, 11.482], [0.46, 7.037, 10.141], [2.838, 1.316, 9.572], [4.451, 1.149, 11.4], [5.031, 6.362, 17.705], [1.138, 4.891, 19.348], [6.322, 8.188, 17.368], [1.522, 7.585, 22.076], [6.717, 8.812, 14.572], [8.735, 7.725, 19.924], [8.522, 6.219, 23.552], [10.272, 4.92, 23.181], [5.024, 2.336, 22.079], [5.024, 6.216, 23.548], [10.462, 6.649, 19.288], [6.842, 6.242, 18.746], [3.978, 0.839, 17.847], [6.954, 9.822, 16.392], [6.77, 10.168, 23.178], [6.775, 4.923, 23.179], [1.485, 2.497, 20.004], [6.631, 1.29, 19.468], [6.77, 8.696, 21.786], [2.543, 0.904, 16.277], [1.521, 2.334, 22.08], [3.116, 2.843, 17.779], [1.521, 9.025, 23.601], [8.52, 0.967, 23.556], [3.643, 8.383, 15.735], [10.272, 3.298, 19.271], [10.27, 10.17, 23.179], [3.273, 3.445, 21.795], [10.272, 3.446, 21.793], [8.519, 9.025, 23.598], [5.025, 3.776, 23.606], [4.779, 10.146, 16.324], [3.589, 7.987, 17.739], [5.062, 7.715, 19.94], [3.782, 5.39, 18.793], [5.018, 0.966, 23.551], [10.272, 8.696, 21.789], [3.272, 8.697, 21.789], [7.575, 10.191, 18.491], [8.521, 7.584, 22.074], [3.09, 3.818, 19.609], [9.58, 10.446, 12.689], [5.021, 7.584, 22.074], [3.273, 4.92, 23.181], [2.536, 10.407, 18.823], [1.523, 6.215, 23.55], [8.888, 9.824, 15.716], [6.902, 8.302, 19.284], [8.164, 3.412, 16.988], [5.989, 4.511, 17.236], [10.496, 8.438, 15.753], [1.554, 7.782, 19.951], [8.523, 3.777, 23.606], [8.468, 2.282, 19.862], [10.269, 6.167, 21.594], [1.847, 7.686, 15.422], [8.522, 2.333, 22.081], [4.89, 2.477, 19.929], [1.521, 3.774, 23.609], [3.264, 0.918, 21.595], [9.19, 5.021, 18.803], [3.272, 6.169, 21.595], [10.268, 0.918, 21.596], [3.311, 8.77, 19.531], [5.022, 9.024, 23.602], [6.769, 0.918, 21.595], [8.571, 1.062, 14.123], [5.865, 1.825, 17.603], [1.519, 0.965, 23.553], [6.774, 6.168, 21.591], [6.775, 3.447, 21.792], [3.27, 10.171, 23.179], [10.381, 10.31, 19.2], [7.078, 1.28, 15.491], [7.734, 5.05, 17.733], [10.148, 4.814, 15.233], [6.958, 1.46, 10.766], [4.538, 6.642, 15.728], [0.766, 10.02, 13.0], [0.281, 2.551, 17.502], [1.777, 2.405, 16.664], [4.157, 1.252, 14.316], [2.99, 5.657, 14.038], [8.743, 7.855, 12.079], [0.929, 9.968, 14.676], [5.904, 3.588, 14.837], [4.201, 8.763, 13.734], [6.577, 2.932, 16.389], [10.038, 2.18, 14.606], [8.157, 6.127, 16.384]]}, "run_times": ["melt and quench of 2 cells with the learned potential PET-MAD, 64 runs (162 atoms): 2,270 to 5,699 s each on 4 vCPUs (AMD EPYC, Intel Xeon).", "r²SCAN relaxation, 128 runs (162 atoms): 89 to 699 s each on 16 vCPUs (AMD EPYC, Intel Xeon).", "HSE06 single point, 4 runs (162 atoms): 408 to 1,136 s each on 16 vCPUs (AMD EPYC, Intel Xeon)."]}